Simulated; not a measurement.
{"material": "amorphous B₀.₈Ti₀.₂O₁.₆ on 4H-SiC", "family": "amorphous insulators on GaN and silicon carbide", "design": {"channel": "4H-SiC", "host": "B", "guest": "Ti", "share": 0.2, "nitrogen": 0}, "what": "one periodic stack of amorphous B₀.₈Ti₀.₂O₁.₆ and 4H-SiC(0001), with two interfaces", "formula": "Ti9B36C120H24O84Si120", "method": "Quenched from the melt with the learned potential PET-MAD, and partly relaxed in r²SCAN with the channel's inner planes held. The barriers use this stack's line-up, HSE06 edges for the channel, and dielectric-dependent PBE0 edges for the vibrating glass. The channel is two mirrored halves, whose backs are capped with hydrogen and face each other across a gap.", "check_against_measurements": {"summary": "Barriers for holes were compared with 18 photoemission values from three groups, mostly of simple oxides on GaN. A change of insulator within one group's values was 0.63 eV off, against 1.03 eV for predicting no change, but among the metal oxides alone it was hardly better than predicting no change. Barriers for electrons failed the same check (1.6 eV off, no better than no change), and oxynitrides, the interface's own dipole and the other properties are unchecked.", "properties": {"barrier for holes": {"bar": "missed, with an error in a change of 0.63 eV, where 0.5 was allowed and predicting no change gives 1.03", "least_change_taken_as_resolved": "0.65 eV"}}, "failed": {"barrier for electrons": "an error in a change of 1.63 eV, against a bar of 0.50 and 1.60 for predicting no change"}}, "known_limit": "Against 12 measured cases on GaN and SiC, ten of this method's conduction edges were within about 0.8 eV, as often high as low. MgO's was about 3 eV too low, and that of an oxide of Al and Ti 1.5 eV too high. So a change in the barrier for electrons between insulators was no better than predicting none.", "caveats": ["By our own rule, a cell is partly crystallised if its cations' strongest Bragg peak is over half a perfect crystal's. Glassy ones have 0.15 to 0.4 of it, and some lie between.", "The hybrid's gaps of these glasses can miss those of real films by about 2 eV either way. Silica's is 9.9 eV against a measured 8.9 (Afanas'ev and Stesmans, 2000), and MgO's barriers on GaN are 2.3 eV for holes and 0.1 for electrons, against a measured 1.2 and 2.8 (Supardan and colleagues, 2019)."], "quench_ps": 13.8, "partly_crystallised": false, "strongest_bragg_peak_of_the_cations": 0.181, "barriers_ev": {"electrons": 1.636, "holes": 2.614}, "r2scan_gap_at_one_k_point_ev": 2.274, "largest_force_left_ev_angstrom": 0.235, "structure_from_learned_potential": {"lattice_angstrom": [[9.228, 5.328, 0.0], [-9.228, 5.328, 0.0], [0.0, 0.0, 47.164]], "sites_fractional": [["Si", 0.0006, 0.506, 0.5804], ["Si", 0.1615, 0.8274, 0.5801], ["Si", 0.0023, 0.0017, 0.5795], ["Si", 0.1632, 0.3344, 0.5825], ["Si", 0.3363, 0.6724, 0.5809], ["Si", 0.3331, 0.1675, 0.581], ["Si", 0.4963, 0.4989, 0.5818], ["Si", 0.6685, 0.8354, 0.5784], ["Si", 0.4954, 0.9937, 0.5798], ["Si", 0.6687, 0.3312, 0.5811], ["Si", 0.8299, 0.6683, 0.5805], ["Si", 0.826, 0.1571, 0.5811], ["C", 0.1687, 0.6669, 0.5665], ["C", 0.3291, 0.9976, 0.5682], ["C", 0.1681, 0.1706, 0.5678], ["C", 0.3303, 0.5009, 0.5689], ["C", 0.5007, 0.8327, 0.566], ["C", 0.501, 0.3335, 0.5685], ["C", 0.663, 0.665, 0.5676], ["C", 0.8362, 0.0004, 0.5661], ["C", 0.6628, 0.1622, 0.5677], ["C", 0.8317, 0.5015, 0.5677], ["C", 0.9984, 0.8327, 0.5672], ["C", 0.994, 0.3316, 0.5698], ["Si", 0.1673, 0.6668, 0.5272], ["Si", 0.3323, 0.9995, 0.5277], ["Si", 0.1672, 0.1679, 0.5277], ["Si", 0.3326, 0.5002, 0.5282], ["Si", 0.4998, 0.833, 0.5268], ["Si", 0.5003, 0.3335, 0.528], ["Si", 0.6657, 0.6659, 0.5275], ["Si", 0.8341, 0.0004, 0.5268], ["Si", 0.666, 0.1657, 0.5276], ["Si", 0.8329, 0.5003, 0.5276], ["Si", 0.9996, 0.833, 0.5273], ["Si", 0.9989, 0.3328, 0.5284], ["C", 0.1667, 0.5, 0.5144], ["C", 0.3333, 0.8333, 0.5144], ["C", 0.1667, 1.0, 0.5144], ["C", 0.3333, 0.3333, 0.5144], ["C", 0.5, 0.6667, 0.5144], ["C", 0.5, 0.1667, 0.5144], ["C", 0.6667, 0.5, 0.5144], ["C", 0.8333, 0.8333, 0.5144], ["C", 0.6667, 1.0, 0.5144], ["C", 0.8333, 0.3333, 0.5144], ["C", 0.0, 0.6667, 0.5144], ["C", 0.0, 0.1667, 0.5144], ["Si", 0.1667, 0.5, 0.4743], ["Si", 0.3333, 0.8333, 0.4743], ["Si", 0.1667, 1.0, 0.4743], ["Si", 0.3333, 0.3333, 0.4743], ["Si", 0.5, 0.6667, 0.4743], ["Si", 0.5, 0.1667, 0.4743], ["Si", 0.6667, 0.5, 0.4743], ["Si", 0.8333, 0.8333, 0.4743], ["Si", 0.6667, 1.0, 0.4743], ["Si", 0.8333, 0.3333, 0.4743], ["Si", 0.0, 0.6667, 0.4743], ["Si", 0.0, 0.1667, 0.4743], ["C", 0.1667, 0.6667, 0.4609], ["C", 0.3333, 0.0, 0.4609], ["C", 0.1667, 0.1667, 0.4609], ["C", 0.3333, 0.5, 0.4609], ["C", 0.5, 0.8333, 0.4609], ["C", 0.5, 0.3333, 0.4609], ["C", 0.6667, 0.6667, 0.4609], ["C", 0.8333, 0.0, 0.4609], ["C", 0.6667, 0.1667, 0.4609], ["C", 0.8333, 0.5, 0.4609], ["C", 0.0, 0.8333, 0.4609], ["C", 0.0, 0.3333, 0.4609], ["Si", 0.1667, 0.6667, 0.4209], ["Si", 0.3333, 0.0, 0.4209], ["Si", 0.1667, 0.1667, 0.4209], ["Si", 0.3333, 0.5, 0.4209], ["Si", 0.5, 0.8333, 0.4209], ["Si", 0.5, 0.3333, 0.4209], ["Si", 0.6667, 0.6667, 0.4209], ["Si", 0.8333, 0.0, 0.4209], ["Si", 0.6667, 0.1667, 0.4209], ["Si", 0.8333, 0.5, 0.4209], ["Si", 0.0, 0.8333, 0.4209], ["Si", 0.0, 0.3333, 0.4209], ["C", 1.0, 0.5, 0.4077], ["C", 0.1667, 0.8333, 0.4077], ["C", 0.0, 0.0, 0.4077], ["C", 0.1667, 0.3333, 0.4077], ["C", 0.3333, 0.6667, 0.4077], ["C", 0.3333, 0.1667, 0.4077], ["C", 0.5, 0.5, 0.4077], ["C", 0.6667, 0.8333, 0.4077], ["C", 0.5, 1.0, 0.4077], ["C", 0.6667, 0.3333, 0.4077], ["C", 0.8333, 0.6667, 0.4077], ["C", 0.8333, 0.1667, 0.4077], ["Si", 1.0, 0.5, 0.3675], ["Si", 0.1667, 0.8333, 0.3675], ["Si", 0.0, 0.0, 0.3675], ["Si", 0.1667, 0.3333, 0.3675], ["Si", 0.3333, 0.6667, 0.3675], ["Si", 0.3333, 0.1667, 0.3675], ["Si", 0.5, 0.5, 0.3675], ["Si", 0.6667, 0.8333, 0.3675], ["Si", 0.5, 1.0, 0.3675], ["Si", 0.6667, 0.3333, 0.3675], ["Si", 0.8333, 0.6667, 0.3675], ["Si", 0.8333, 0.1667, 0.3675], ["C", 0.1667, 0.6667, 0.3541], ["C", 0.3333, 0.0, 0.3541], ["C", 0.1667, 0.1667, 0.3541], ["C", 0.3333, 0.5, 0.3541], ["C", 0.5, 0.8333, 0.3541], ["C", 0.5, 0.3333, 0.3541], ["C", 0.6667, 0.6667, 0.3541], ["C", 0.8333, 0.0, 0.3541], ["C", 0.6667, 0.1667, 0.3541], ["C", 0.8333, 0.5, 0.3541], ["C", 0.0, 0.8333, 0.3541], ["C", 0.0, 0.3333, 0.3541], ["H", 0.1667, 0.6667, 0.3314], ["H", 0.3333, 0.0, 0.3314], ["H", 0.1667, 0.1667, 0.3314], ["H", 0.3333, 0.5, 0.3314], ["H", 0.5, 0.8333, 0.3314], ["H", 0.5, 0.3333, 0.3314], ["H", 0.6667, 0.6667, 0.3314], ["H", 0.8333, 0.0, 0.3314], ["H", 0.6667, 0.1667, 0.3314], ["H", 0.8333, 0.5, 0.3314], ["H", 0.0, 0.8333, 0.3314], ["H", 0.0, 0.3333, 0.3314], ["Si", 0.9996, 0.5055, 0.9986], ["Si", 0.1695, 0.8404, 0.9998], ["Si", 0.9969, 0.0007, 0.0014], ["Si", 0.1616, 0.3311, 0.9986], ["Si", 0.3363, 0.6646, 0.9998], ["Si", 0.3294, 0.1619, 0.9994], ["Si", 0.4958, 0.5013, 0.9998], ["Si", 0.6667, 0.838, 0.9996], ["Si", 0.5038, 0.0014, 0.9992], ["Si", 0.6665, 0.3329, 0.9995], ["Si", 0.8337, 0.6706, 0.0007], ["Si", 0.8318, 0.1685, 0.0026], ["C", 0.1691, 0.6707, 0.0115], ["C", 0.3366, 0.0014, 0.0132], ["C", 0.166, 0.1674, 0.0132], ["C", 0.3287, 0.4962, 0.0136], ["C", 0.4995, 0.8336, 0.0133], ["C", 0.4978, 0.333, 0.0113], ["C", 0.6653, 0.6688, 0.0125], ["C", 0.8318, 0.0008, 0.0146], ["C", 0.6655, 0.1682, 0.014], ["C", 0.8321, 0.5015, 0.0129], ["C", 0.0014, 0.8358, 0.0137], ["C", 0.9998, 0.3382, 0.0129], ["Si", 0.1672, 0.6675, 0.0527], ["Si", 0.334, 0.0, 0.0533], ["Si", 0.1669, 0.1672, 0.0532], ["Si", 0.3321, 0.4989, 0.0533], ["Si", 0.4999, 0.8334, 0.0532], ["Si", 0.4994, 0.3331, 0.0527], ["Si", 0.6662, 0.6673, 0.0531], ["Si", 0.8328, 0.9997, 0.054], ["Si", 0.6661, 0.1668, 0.0537], ["Si", 0.8331, 0.4999, 0.0531], ["Si", 0.0005, 0.8339, 0.0536], ["Si", 0.0005, 0.3349, 0.0532], ["C", 0.1667, 0.5, 0.0666], ["C", 0.3333, 0.8333, 0.0666], ["C", 0.1667, 1.0, 0.0666], ["C", 0.3333, 0.3333, 0.0666], ["C", 0.5, 0.6667, 0.0666], ["C", 0.5, 0.1667, 0.0666], ["C", 0.6667, 0.5, 0.0666], ["C", 0.8333, 0.8333, 0.0666], ["C", 0.6667, 1.0, 0.0666], ["C", 0.8333, 0.3333, 0.0666], ["C", 0.0, 0.6667, 0.0666], ["C", 0.0, 0.1667, 0.0666], ["Si", 0.1667, 0.5, 0.1068], ["Si", 0.3333, 0.8333, 0.1068], ["Si", 0.1667, 1.0, 0.1068], ["Si", 0.3333, 0.3333, 0.1068], ["Si", 0.5, 0.6667, 0.1068], ["Si", 0.5, 0.1667, 0.1068], ["Si", 0.6667, 0.5, 0.1068], ["Si", 0.8333, 0.8333, 0.1068], ["Si", 0.6667, 1.0, 0.1068], ["Si", 0.8333, 0.3333, 0.1068], ["Si", 0.0, 0.6667, 0.1068], ["Si", 0.0, 0.1667, 0.1068], ["C", 0.1667, 0.6667, 0.1201], ["C", 0.3333, 0.0, 0.1201], ["C", 0.1667, 0.1667, 0.1201], ["C", 0.3333, 0.5, 0.1201], ["C", 0.5, 0.8333, 0.1201], ["C", 0.5, 0.3333, 0.1201], ["C", 0.6667, 0.6667, 0.1201], ["C", 0.8333, 0.0, 0.1201], ["C", 0.6667, 0.1667, 0.1201], ["C", 0.8333, 0.5, 0.1201], ["C", 0.0, 0.8333, 0.1201], ["C", 0.0, 0.3333, 0.1201], ["Si", 0.1667, 0.6667, 0.1602], ["Si", 0.3333, 0.0, 0.1602], ["Si", 0.1667, 0.1667, 0.1602], ["Si", 0.3333, 0.5, 0.1602], ["Si", 0.5, 0.8333, 0.1602], ["Si", 0.5, 0.3333, 0.1602], ["Si", 0.6667, 0.6667, 0.1602], ["Si", 0.8333, 0.0, 0.1602], ["Si", 0.6667, 0.1667, 0.1602], ["Si", 0.8333, 0.5, 0.1602], ["Si", 0.0, 0.8333, 0.1602], ["Si", 0.0, 0.3333, 0.1602], ["C", 1.0, 0.5, 0.1734], ["C", 0.1667, 0.8333, 0.1734], ["C", 0.0, 0.0, 0.1734], ["C", 0.1667, 0.3333, 0.1734], ["C", 0.3333, 0.6667, 0.1734], ["C", 0.3333, 0.1667, 0.1734], ["C", 0.5, 0.5, 0.1734], ["C", 0.6667, 0.8333, 0.1734], ["C", 0.5, 1.0, 0.1734], ["C", 0.6667, 0.3333, 0.1734], ["C", 0.8333, 0.6667, 0.1734], ["C", 0.8333, 0.1667, 0.1734], ["Si", 1.0, 0.5, 0.2135], ["Si", 0.1667, 0.8333, 0.2135], ["Si", 0.0, 0.0, 0.2135], ["Si", 0.1667, 0.3333, 0.2135], ["Si", 0.3333, 0.6667, 0.2135], ["Si", 0.3333, 0.1667, 0.2135], ["Si", 0.5, 0.5, 0.2135], ["Si", 0.6667, 0.8333, 0.2135], ["Si", 0.5, 1.0, 0.2135], ["Si", 0.6667, 0.3333, 0.2135], ["Si", 0.8333, 0.6667, 0.2135], ["Si", 0.8333, 0.1667, 0.2135], ["C", 0.1667, 0.6667, 0.2269], ["C", 0.3333, 0.0, 0.2269], ["C", 0.1667, 0.1667, 0.2269], ["C", 0.3333, 0.5, 0.2269], ["C", 0.5, 0.8333, 0.2269], ["C", 0.5, 0.3333, 0.2269], ["C", 0.6667, 0.6667, 0.2269], ["C", 0.8333, 0.0, 0.2269], ["C", 0.6667, 0.1667, 0.2269], ["C", 0.8333, 0.5, 0.2269], ["C", 0.0, 0.8333, 0.2269], ["C", 0.0, 0.3333, 0.2269], ["H", 0.1667, 0.6667, 0.2496], ["H", 0.3333, 0.0, 0.2496], ["H", 0.1667, 0.1667, 0.2496], ["H", 0.3333, 0.5, 0.2496], ["H", 0.5, 0.8333, 0.2496], ["H", 0.5, 0.3333, 0.2496], ["H", 0.6667, 0.6667, 0.2496], ["H", 0.8333, 0.0, 0.2496], ["H", 0.6667, 0.1667, 0.2496], ["H", 0.8333, 0.5, 0.2496], ["H", 0.0, 0.8333, 0.2496], ["H", 0.0, 0.3333, 0.2496], ["B", 0.5385, 0.8348, 0.7158], ["O", 0.4704, 0.7014, 0.7036], ["B", 0.4196, 0.7119, 0.9115], ["O", 0.1467, 0.5678, 0.7776], ["O", 0.168, 0.0352, 0.6523], ["B", 0.7219, 0.9791, 0.6279], ["O", 0.7527, 0.2763, 0.6613], ["B", 0.6062, 0.8599, 0.8086], ["O", 0.2986, 0.9656, 0.8176], ["O", 0.4507, 0.6127, 0.9236], ["O", 0.7435, 0.3234, 0.8007], ["Ti", 0.971, 0.6767, 0.6922], ["O", 0.7345, 0.3818, 0.7371], ["O", 0.9861, 0.0051, 0.9666], ["O", 0.858, 0.1512, 0.6818], ["B", 0.2179, 0.0004, 0.9513], ["O", 0.1012, 0.0648, 0.8492], ["O", 0.3679, 0.8426, 0.6572], ["O", 0.4869, 0.4959, 0.6159], ["O", 0.1752, 0.0095, 0.9243], ["O", 0.8741, 0.0401, 0.8636], ["O", 0.4768, 0.8612, 0.7383], ["B", 0.8125, 0.7374, 0.6399], ["O", 0.1868, 0.3703, 0.7679], ["B", 0.2393, 0.6938, 0.8748], ["O", 0.2913, 0.6505, 0.8969], ["O", 0.7788, 0.5708, 0.7026], ["O", 0.6046, 0.3745, 0.6557], ["B", 0.362, 0.9556, 0.6702], ["O", 0.404, 0.0807, 0.6548], ["B", 0.3893, 0.5579, 0.6995], ["Ti", 0.2485, 0.9584, 0.78], ["B", 0.9863, 0.0138, 0.8672], ["O", 0.515, 0.8568, 0.9147], ["O", 0.1619, 0.3356, 0.6168], ["O", 0.0367, 0.6639, 0.6569], ["B", 0.0631, 0.9016, 0.9085], ["O", 0.4831, 0.5128, 0.9653], ["O", 0.3473, 0.7045, 0.6157], ["B", 0.43, 0.591, 0.9518], ["O", 0.7316, 0.921, 0.8239], ["O", 0.916, 0.3972, 0.8885], ["O", 0.5028, 0.8986, 0.8122], ["O", 0.3479, 0.3207, 0.8249], ["B", 0.111, 0.3297, 0.6439], ["Ti", 0.2587, 0.1223, 0.827], ["O", 0.6701, 0.2996, 0.8744], ["O", 0.3547, 0.6498, 0.9655], ["O", 0.6806, 0.9552, 0.6553], ["O", 0.1798, 0.2119, 0.7091], ["O", 0.9985, 0.5272, 0.9639], ["O", 0.0238, 0.7596, 0.9123], ["O", 0.0118, 0.5423, 0.6141], ["O", 0.799, 0.1138, 0.6153], ["O", 0.667, 0.9458, 0.7051], ["B", 0.8639, 0.4366, 0.813], ["O", 0.9916, 0.342, 0.6484], ["O", 0.829, 0.1582, 0.9678], ["O", 0.424, 0.0163, 0.7646], ["O", 0.6931, 0.3217, 0.6146], ["B", 0.769, 0.3144, 0.8935], ["O", 0.3067, 0.1294, 0.9648], ["O", 0.4482, 0.4867, 0.6854], ["B", 0.0663, 0.6337, 0.7835], ["O", 0.5225, 0.5707, 0.8216], ["B", 0.7345, 0.0166, 0.6813], ["B", 0.0379, 0.9655, 0.6393], ["Ti", 0.4591, 0.9754, 0.8427], ["O", 0.6669, 0.8554, 0.9649], ["O", 0.1073, 0.6005, 0.8629], ["B", 0.7164, 0.3471, 0.9382], ["O", 0.1823, 0.3091, 0.6653], ["Ti", 0.5412, 0.4984, 0.6532], ["O", 0.9696, 0.5416, 0.7159], ["O", 0.986, 0.937, 0.8906], ["O", 0.1134, 0.7707, 0.7741], ["O", 0.5242, 0.0064, 0.9649], ["O", 0.6428, 0.0265, 0.8573], ["O", 0.0087, 0.0068, 0.6139], ["O", 0.9038, 0.4161, 0.8391], ["O", 0.4519, 0.1598, 0.8494], ["O", 0.1686, 0.8655, 0.9645], ["O", 0.4467, 0.5175, 0.7729], ["B", 0.8205, 0.4911, 0.7197], ["O", 0.3168, 0.9456, 0.6974], ["B", 0.5123, 0.6126, 0.7946], ["Ti", 0.9701, 0.1442, 0.9476], ["O", 0.3247, 0.8273, 0.8632], ["B", 0.3031, 0.0976, 0.6406], ["B", 0.5232, 0.9874, 0.7533], ["O", 0.3444, 0.3003, 0.7486], ["B", 0.2536, 0.1937, 0.731], ["O", 0.2453, 0.4663, 0.7061], ["B", 0.6852, 0.3237, 0.6436], ["B", 0.3248, 0.3981, 0.7642], ["B", 0.0639, 0.6688, 0.6291], ["B", 0.2098, 0.9547, 0.7121], ["O", 0.1916, 0.0867, 0.7909], ["O", 0.9285, 0.8513, 0.6531], ["O", 0.6654, 0.3203, 0.9651], ["O", 0.8342, 0.0597, 0.921], ["B", 0.0987, 0.4273, 0.77], ["O", 0.5799, 0.7564, 0.7885], ["O", 0.7734, 0.4817, 0.926], ["Ti", 0.7678, 0.2778, 0.7643], ["O", 0.8289, 0.6788, 0.615], ["O", 0.4801, 0.9646, 0.6142], ["O", 0.1347, 0.3107, 0.964], ["Ti", 0.6512, 0.9816, 0.9402], ["B", 0.3995, 0.8373, 0.6292], ["B", 0.978, 0.4742, 0.8637], ["O", 0.938, 0.5637, 0.7979], ["O", 0.9555, 0.3343, 0.7637], ["B", 0.4773, 0.4351, 0.8322], ["O", 0.2447, 0.0592, 0.7329], ["O", 0.6911, 0.6777, 0.6551], ["B", 0.5625, 0.2929, 0.8583], ["O", 0.8485, 0.6856, 0.9662], ["O", 0.1434, 0.8034, 0.615], ["O", 0.337, 0.1697, 0.6154], ["O", 0.667, 0.0874, 0.7558], ["O", 0.6783, 0.8533, 0.6128], ["B", 0.8696, 0.2574, 0.6635], ["Ti", 0.9367, 0.6291, 0.9411], ["B", 0.7493, 0.9981, 0.8487], ["O", 0.7169, 0.2446, 0.9204], ["O", 0.0702, 0.8533, 0.7087], ["O", 0.5712, 0.4201, 0.8501], ["B", 0.2006, 0.3301, 0.6942]]}, "structure_after_r2scan": {"lattice_angstrom": [[9.228, 5.328, 0.0], [-9.228, 5.328, 0.0], [0.0, 0.0, 47.164]], "sites_fractional": [["Si", 0.0012, 0.5051, 0.5811], ["Si", 0.1627, 0.8273, 0.5798], ["Si", 0.0026, 0.0026, 0.579], ["Si", 0.1649, 0.3337, 0.5829], ["Si", 0.3364, 0.6699, 0.5804], ["Si", 0.3328, 0.165, 0.5816], ["Si", 0.5011, 0.4997, 0.5815], ["Si", 0.6684, 0.8336, 0.5785], ["Si", 0.4948, 0.9914, 0.5803], ["Si", 0.6682, 0.3308, 0.582], ["Si", 0.8326, 0.6704, 0.5799], ["Si", 0.8255, 0.1555, 0.5818], ["C", 0.1684, 0.6653, 0.5665], ["C", 0.3302, 0.9971, 0.5682], ["C", 0.1695, 0.1707, 0.5678], ["C", 0.3326, 0.4995, 0.5692], ["C", 0.5013, 0.8319, 0.566], ["C", 0.5007, 0.3317, 0.5689], ["C", 0.6652, 0.6654, 0.5672], ["C", 0.8355, 0.9996, 0.5662], ["C", 0.6628, 0.162, 0.5685], ["C", 0.8321, 0.5008, 0.5682], ["C", 0.0003, 0.8341, 0.5669], ["C", 0.9947, 0.3306, 0.5704], ["Si", 0.1671, 0.6664, 0.5272], ["Si", 0.3326, 0.9994, 0.5278], ["Si", 0.1677, 0.1681, 0.5278], ["Si", 0.333, 0.4997, 0.5283], ["Si", 0.5, 0.833, 0.5269], ["Si", 0.5002, 0.333, 0.5282], ["Si", 0.6661, 0.6661, 0.5273], ["Si", 0.8338, 0.0003, 0.527], ["Si", 0.6658, 0.1656, 0.528], ["Si", 0.8328, 0.5, 0.5279], ["Si", 0.0001, 0.8335, 0.5272], ["Si", 0.9987, 0.3325, 0.5286], ["C", 0.1667, 0.5, 0.5144], ["C", 0.3333, 0.8333, 0.5144], ["C", 0.1667, 1.0, 0.5144], ["C", 0.3333, 0.3333, 0.5144], ["C", 0.5, 0.6667, 0.5144], ["C", 0.5, 0.1667, 0.5144], ["C", 0.6667, 0.5, 0.5144], ["C", 0.8333, 0.8333, 0.5144], ["C", 0.6667, 1.0, 0.5144], ["C", 0.8333, 0.3333, 0.5144], ["C", 0.0, 0.6667, 0.5144], ["C", 0.0, 0.1667, 0.5144], ["Si", 0.1667, 0.5, 0.4743], ["Si", 0.3333, 0.8333, 0.4743], ["Si", 0.1667, 1.0, 0.4743], ["Si", 0.3333, 0.3333, 0.4743], ["Si", 0.5, 0.6667, 0.4743], ["Si", 0.5, 0.1667, 0.4743], ["Si", 0.6667, 0.5, 0.4743], ["Si", 0.8333, 0.8333, 0.4743], ["Si", 0.6667, 1.0, 0.4743], ["Si", 0.8333, 0.3333, 0.4743], ["Si", 0.0, 0.6667, 0.4743], ["Si", 0.0, 0.1667, 0.4743], ["C", 0.1667, 0.6667, 0.4609], ["C", 0.3333, 0.0, 0.4609], ["C", 0.1667, 0.1667, 0.4609], ["C", 0.3333, 0.5, 0.4609], ["C", 0.5, 0.8333, 0.4609], ["C", 0.5, 0.3333, 0.4609], ["C", 0.6667, 0.6667, 0.4609], ["C", 0.8333, 0.0, 0.4609], ["C", 0.6667, 0.1667, 0.4609], ["C", 0.8333, 0.5, 0.4609], ["C", 0.0, 0.8333, 0.4609], ["C", 0.0, 0.3333, 0.4609], ["Si", 0.1667, 0.6667, 0.4209], ["Si", 0.3333, 0.0, 0.4209], ["Si", 0.1667, 0.1667, 0.4209], ["Si", 0.3333, 0.5, 0.4209], ["Si", 0.5, 0.8333, 0.4209], ["Si", 0.5, 0.3333, 0.4209], ["Si", 0.6667, 0.6667, 0.4209], ["Si", 0.8333, 0.0, 0.4209], ["Si", 0.6667, 0.1667, 0.4209], ["Si", 0.8333, 0.5, 0.4209], ["Si", 0.0, 0.8333, 0.4209], ["Si", 0.0, 0.3333, 0.4209], ["C", 1.0, 0.5, 0.4077], ["C", 0.1667, 0.8333, 0.4077], ["C", 0.0, 0.0, 0.4077], ["C", 0.1667, 0.3333, 0.4077], ["C", 0.3333, 0.6667, 0.4077], ["C", 0.3333, 0.1667, 0.4077], ["C", 0.5, 0.5, 0.4077], ["C", 0.6667, 0.8333, 0.4077], ["C", 0.5, 1.0, 0.4077], ["C", 0.6667, 0.3333, 0.4077], ["C", 0.8333, 0.6667, 0.4077], ["C", 0.8333, 0.1667, 0.4077], ["Si", 1.0, 0.5, 0.3675], ["Si", 0.1667, 0.8333, 0.3675], ["Si", 0.0, 0.0, 0.3675], ["Si", 0.1667, 0.3333, 0.3675], ["Si", 0.3333, 0.6667, 0.3675], ["Si", 0.3333, 0.1667, 0.3675], ["Si", 0.5, 0.5, 0.3675], ["Si", 0.6667, 0.8333, 0.3675], ["Si", 0.5, 1.0, 0.3675], ["Si", 0.6667, 0.3333, 0.3675], ["Si", 0.8333, 0.6667, 0.3675], ["Si", 0.8333, 0.1667, 0.3675], ["C", 0.1667, 0.6667, 0.3541], ["C", 0.3333, 0.0, 0.3541], ["C", 0.1667, 0.1667, 0.3541], ["C", 0.3333, 0.5, 0.3541], ["C", 0.5, 0.8333, 0.3541], ["C", 0.5, 0.3333, 0.3541], ["C", 0.6667, 0.6667, 0.3541], ["C", 0.8333, 0.0, 0.3541], ["C", 0.6667, 0.1667, 0.3541], ["C", 0.8333, 0.5, 0.3541], ["C", 0.0, 0.8333, 0.3541], ["C", 0.0, 0.3333, 0.3541], ["H", 0.1667, 0.6667, 0.3314], ["H", 0.3333, 0.0, 0.3314], ["H", 0.1667, 0.1667, 0.3314], ["H", 0.3333, 0.5, 0.3314], ["H", 0.5, 0.8333, 0.3314], ["H", 0.5, 0.3333, 0.3314], ["H", 0.6667, 0.6667, 0.3314], ["H", 0.8333, 0.0, 0.3314], ["H", 0.6667, 0.1667, 0.3314], ["H", 0.8333, 0.5, 0.3314], ["H", 0.0, 0.8333, 0.3314], ["H", 0.0, 0.3333, 0.3314], ["Si", 1.0, 0.5038, 0.9991], ["Si", 0.17, 0.8391, 0.0002], ["Si", 0.9979, 0.0001, 0.0018], ["Si", 0.163, 0.3307, 0.9992], ["Si", 0.3373, 0.6639, 0.0], ["Si", 0.3294, 0.1606, 0.9996], ["Si", 0.4967, 0.5, 0.0002], ["Si", 0.6675, 0.8376, 0.9999], ["Si", 0.5048, 0.0011, 0.9995], ["Si", 0.6666, 0.3319, 0.0001], ["Si", 0.834, 0.669, 0.0007], ["Si", 0.8335, 0.1676, 0.0028], ["C", 0.1698, 0.6695, 0.0116], ["C", 0.3373, 0.0006, 0.0135], ["C", 0.1669, 0.1667, 0.0135], ["C", 0.3298, 0.4959, 0.0139], ["C", 0.5, 0.833, 0.0135], ["C", 0.4979, 0.3317, 0.0116], ["C", 0.6661, 0.6681, 0.0126], ["C", 0.8328, 0.0001, 0.0148], ["C", 0.6671, 0.1679, 0.0142], ["C", 0.8324, 0.5005, 0.0132], ["C", 0.0013, 0.8345, 0.0138], ["C", 0.0005, 0.3374, 0.0132], ["Si", 0.1675, 0.6673, 0.0527], ["Si", 0.3343, 0.9999, 0.0533], ["Si", 0.167, 0.1671, 0.0533], ["Si", 0.3321, 0.4987, 0.0534], ["Si", 0.4999, 0.8333, 0.0532], ["Si", 0.4991, 0.3327, 0.0527], ["Si", 0.6665, 0.6672, 0.053], ["Si", 0.8328, 0.9994, 0.054], ["Si", 0.6665, 0.1667, 0.0537], ["Si", 0.8331, 0.4997, 0.0532], ["Si", 0.0003, 0.8337, 0.0536], ["Si", 0.0004, 0.3347, 0.0533], ["C", 0.1667, 0.5, 0.0666], ["C", 0.3333, 0.8333, 0.0666], ["C", 0.1667, 1.0, 0.0666], ["C", 0.3333, 0.3333, 0.0666], ["C", 0.5, 0.6667, 0.0666], ["C", 0.5, 0.1667, 0.0666], ["C", 0.6667, 0.5, 0.0666], ["C", 0.8333, 0.8333, 0.0666], ["C", 0.6667, 1.0, 0.0666], ["C", 0.8333, 0.3333, 0.0666], ["C", 0.0, 0.6667, 0.0666], ["C", 0.0, 0.1667, 0.0666], ["Si", 0.1667, 0.5, 0.1068], ["Si", 0.3333, 0.8333, 0.1068], ["Si", 0.1667, 1.0, 0.1068], ["Si", 0.3333, 0.3333, 0.1068], ["Si", 0.5, 0.6667, 0.1068], ["Si", 0.5, 0.1667, 0.1068], ["Si", 0.6667, 0.5, 0.1068], ["Si", 0.8333, 0.8333, 0.1068], ["Si", 0.6667, 1.0, 0.1068], ["Si", 0.8333, 0.3333, 0.1068], ["Si", 0.0, 0.6667, 0.1068], ["Si", 0.0, 0.1667, 0.1068], ["C", 0.1667, 0.6667, 0.1201], ["C", 0.3333, 0.0, 0.1201], ["C", 0.1667, 0.1667, 0.1201], ["C", 0.3333, 0.5, 0.1201], ["C", 0.5, 0.8333, 0.1201], ["C", 0.5, 0.3333, 0.1201], ["C", 0.6667, 0.6667, 0.1201], ["C", 0.8333, 0.0, 0.1201], ["C", 0.6667, 0.1667, 0.1201], ["C", 0.8333, 0.5, 0.1201], ["C", 0.0, 0.8333, 0.1201], ["C", 0.0, 0.3333, 0.1201], ["Si", 0.1667, 0.6667, 0.1602], ["Si", 0.3333, 0.0, 0.1602], ["Si", 0.1667, 0.1667, 0.1602], ["Si", 0.3333, 0.5, 0.1602], ["Si", 0.5, 0.8333, 0.1602], ["Si", 0.5, 0.3333, 0.1602], ["Si", 0.6667, 0.6667, 0.1602], ["Si", 0.8333, 0.0, 0.1602], ["Si", 0.6667, 0.1667, 0.1602], ["Si", 0.8333, 0.5, 0.1602], ["Si", 0.0, 0.8333, 0.1602], ["Si", 0.0, 0.3333, 0.1602], ["C", 1.0, 0.5, 0.1734], ["C", 0.1667, 0.8333, 0.1734], ["C", 0.0, 0.0, 0.1734], ["C", 0.1667, 0.3333, 0.1734], ["C", 0.3333, 0.6667, 0.1734], ["C", 0.3333, 0.1667, 0.1734], ["C", 0.5, 0.5, 0.1734], ["C", 0.6667, 0.8333, 0.1734], ["C", 0.5, 1.0, 0.1734], ["C", 0.6667, 0.3333, 0.1734], ["C", 0.8333, 0.6667, 0.1734], ["C", 0.8333, 0.1667, 0.1734], ["Si", 1.0, 0.5, 0.2135], ["Si", 0.1667, 0.8333, 0.2135], ["Si", 0.0, 0.0, 0.2135], ["Si", 0.1667, 0.3333, 0.2135], ["Si", 0.3333, 0.6667, 0.2135], ["Si", 0.3333, 0.1667, 0.2135], ["Si", 0.5, 0.5, 0.2135], ["Si", 0.6667, 0.8333, 0.2135], ["Si", 0.5, 1.0, 0.2135], ["Si", 0.6667, 0.3333, 0.2135], ["Si", 0.8333, 0.6667, 0.2135], ["Si", 0.8333, 0.1667, 0.2135], ["C", 0.1667, 0.6667, 0.2269], ["C", 0.3333, 0.0, 0.2269], ["C", 0.1667, 0.1667, 0.2269], ["C", 0.3333, 0.5, 0.2269], ["C", 0.5, 0.8333, 0.2269], ["C", 0.5, 0.3333, 0.2269], ["C", 0.6667, 0.6667, 0.2269], ["C", 0.8333, 0.0, 0.2269], ["C", 0.6667, 0.1667, 0.2269], ["C", 0.8333, 0.5, 0.2269], ["C", 0.0, 0.8333, 0.2269], ["C", 0.0, 0.3333, 0.2269], ["H", 0.1667, 0.6667, 0.2496], ["H", 0.3333, 0.0, 0.2496], ["H", 0.1667, 0.1667, 0.2496], ["H", 0.3333, 0.5, 0.2496], ["H", 0.5, 0.8333, 0.2496], ["H", 0.5, 0.3333, 0.2496], ["H", 0.6667, 0.6667, 0.2496], ["H", 0.8333, 0.0, 0.2496], ["H", 0.6667, 0.1667, 0.2496], ["H", 0.8333, 0.5, 0.2496], ["H", 0.0, 0.8333, 0.2496], ["H", 0.0, 0.3333, 0.2496], ["B", 0.5353, 0.8321, 0.7195], ["O", 0.4486, 0.6889, 0.7134], ["B", 0.4307, 0.7221, 0.9139], ["O", 0.1602, 0.5455, 0.7642], ["O", 0.1592, 0.0318, 0.6523], ["B", 0.716, 0.9721, 0.6281], ["O", 0.7565, 0.2809, 0.6616], ["B", 0.6044, 0.8081, 0.8053], ["O", 0.3065, 0.9373, 0.8159], ["O", 0.4693, 0.6258, 0.9249], ["O", 0.8402, 0.35, 0.7953], ["Ti", 0.9331, 0.6474, 0.6907], ["O", 0.7884, 0.332, 0.7353], ["O", 0.989, 0.0059, 0.9669], ["O", 0.847, 0.141, 0.682], ["B", 0.2182, 0.9968, 0.9517], ["O", 0.1228, 0.0434, 0.8493], ["O", 0.3601, 0.8224, 0.6568], ["O", 0.515, 0.5078, 0.616], ["O", 0.1746, 0.0024, 0.9245], ["O", 0.8854, 0.0104, 0.8577], ["O", 0.4912, 0.8785, 0.7419], ["B", 0.8343, 0.7332, 0.6412], ["O", 0.2793, 0.4137, 0.7705], ["B", 0.248, 0.681, 0.8774], ["O", 0.2932, 0.6574, 0.9027], ["O", 0.7629, 0.5183, 0.7106], ["O", 0.5711, 0.3378, 0.6582], ["B", 0.3399, 0.926, 0.67], ["O", 0.3848, 0.0548, 0.6559], ["B", 0.3971, 0.5645, 0.6991], ["Ti", 0.2779, 0.9546, 0.7779], ["B", 0.9981, 0.9902, 0.8649], ["O", 0.5257, 0.8668, 0.9152], ["O", 0.1682, 0.3384, 0.6174], ["O", 0.0272, 0.6756, 0.6559], ["B", 0.0676, 0.8901, 0.9086], ["O", 0.4845, 0.5101, 0.9658], ["O", 0.346, 0.6957, 0.6151], ["B", 0.437, 0.5931, 0.9524], ["O", 0.7305, 0.8694, 0.8206], ["O", 0.9229, 0.3807, 0.8913], ["O", 0.5008, 0.8468, 0.8085], ["O", 0.3799, 0.301, 0.8287], ["B", 0.1176, 0.3262, 0.6446], ["Ti", 0.2811, 0.1018, 0.8274], ["O", 0.6732, 0.2383, 0.8767], ["O", 0.3578, 0.6486, 0.9658], ["O", 0.6712, 0.9456, 0.6555], ["O", 0.1937, 0.1855, 0.7065], ["O", 0.9975, 0.5219, 0.9644], ["O", 0.0326, 0.7501, 0.9131], ["O", 0.0131, 0.5417, 0.615], ["O", 0.7932, 0.1084, 0.616], ["O", 0.6585, 0.9309, 0.7051], ["B", 0.9378, 0.4495, 0.814], ["O", 0.9957, 0.333, 0.6502], ["O", 0.8356, 0.1567, 0.968], ["O", 0.4707, 0.0517, 0.7685], ["O", 0.6863, 0.3263, 0.6162], ["B", 0.7781, 0.2876, 0.896], ["O", 0.3053, 0.1267, 0.9651], ["O", 0.4642, 0.5515, 0.6755], ["B", 0.1207, 0.6288, 0.7794], ["O", 0.5718, 0.5418, 0.8214], ["B", 0.7245, 0.0059, 0.6815], ["B", 0.0313, 0.9752, 0.6388], ["Ti", 0.4678, 0.9368, 0.8388], ["O", 0.6699, 0.8571, 0.9652], ["O", 0.115, 0.5857, 0.8669], ["B", 0.7188, 0.3411, 0.9394], ["O", 0.1932, 0.3052, 0.6653], ["Ti", 0.5605, 0.4984, 0.6525], ["O", 0.9762, 0.5182, 0.7064], ["O", 0.9906, 0.9199, 0.8896], ["O", 0.1582, 0.7629, 0.7693], ["O", 0.5276, 0.0079, 0.9653], ["O", 0.6541, 0.9939, 0.8515], ["O", 0.0113, 0.0183, 0.6132], ["O", 0.9145, 0.4081, 0.8419], ["O", 0.4744, 0.1269, 0.8463], ["O", 0.1701, 0.8635, 0.9651], ["O", 0.5177, 0.4603, 0.7739], ["B", 0.8369, 0.4494, 0.7185], ["O", 0.2814, 0.9008, 0.6962], ["B", 0.5547, 0.5683, 0.7937], ["Ti", 0.9793, 0.1463, 0.9473], ["O", 0.3416, 0.799, 0.8619], ["B", 0.2949, 0.0854, 0.641], ["B", 0.5557, 0.9996, 0.7587], ["O", 0.3586, 0.2674, 0.7458], ["B", 0.2601, 0.1624, 0.7292], ["O", 0.2756, 0.4402, 0.7084], ["B", 0.6718, 0.3121, 0.6451], ["B", 0.3821, 0.3798, 0.7632], ["B", 0.0621, 0.6711, 0.6288], ["B", 0.1808, 0.9127, 0.7123], ["O", 0.2191, 0.0785, 0.7908], ["O", 0.9129, 0.868, 0.6524], ["O", 0.6634, 0.3202, 0.9657], ["O", 0.8426, 0.0613, 0.9209], ["B", 0.1544, 0.4141, 0.765], ["O", 0.579, 0.701, 0.786], ["O", 0.7739, 0.4712, 0.9256], ["Ti", 0.8391, 0.2543, 0.7639], ["O", 0.8376, 0.6897, 0.6143], ["O", 0.4773, 0.957, 0.6147], ["O", 0.138, 0.3113, 0.9647], ["Ti", 0.6596, 0.989, 0.9411], ["B", 0.396, 0.8263, 0.6289], ["B", 0.9866, 0.4604, 0.8668], ["O", 0.0471, 0.5797, 0.8048], ["O", 0.0247, 0.2885, 0.7612], ["B", 0.5183, 0.4074, 0.8333], ["O", 0.232, 0.021, 0.7333], ["O", 0.7523, 0.6304, 0.661], ["B", 0.5866, 0.252, 0.8577], ["O", 0.8484, 0.6792, 0.9661], ["O", 0.1461, 0.8045, 0.6146], ["O", 0.3368, 0.1616, 0.6162], ["O", 0.7002, 0.0645, 0.7651], ["O", 0.6764, 0.8469, 0.6131], ["B", 0.8681, 0.2519, 0.664], ["Ti", 0.9352, 0.6202, 0.9413], ["B", 0.7571, 0.9597, 0.8437], ["O", 0.7263, 0.2344, 0.924], ["O", 0.0379, 0.818, 0.71], ["O", 0.6097, 0.386, 0.8506], ["B", 0.218, 0.3112, 0.6939]]}, "definitions": "The barrier for holes is the channel's valence edge less the insulator's, and that for electrons is the insulator's conduction edge less the channel's. By our own rule, the glass's valence edge passes over one filled level for every 20 anions, which in oxides usually puts it 0.2 to 0.7 eV under the highest, and with nitrogen can put it further. Its conduction edge passes over up to as many empty levels that are spread over fewer than ten atoms.", "run_times": ["r²SCAN and HSE06 on the channel's crystal (8 atoms): 8 s on 16 vCPUs (Intel Xeon).", "melt, quench and vibrations of the glass with PET-MAD, 6 runs (130 atoms): 1,421 to 1,975 s each on 4 vCPUs (Intel Xeon).", "r²SCAN relaxation of the glass in the DFT code, 6 runs (130 atoms): 247 to 1,695 s each on 16 vCPUs (AMD EPYC, Intel Xeon).", "levels of the glass in the DFT code, once with HSE06 and twice with dielectric-dependent PBE0, 6 runs (130 atoms): 277 to 676 s each on 16 vCPUs (AMD EPYC).", "melt and quench of the insulator on the channel with PET-MAD, 10 runs (297 atoms): 722 to 1,827 s each on 16 vCPUs (AMD EPYC, Intel Xeon).", "r²SCAN relaxation of the stack in the DFT code, 10 runs (393 atoms): 188 to 822 s each on 16 vCPUs (AMD EPYC, Intel Xeon)."]}